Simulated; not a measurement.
{"formula": "ZnMn3O7·3H2O", "space_group": "R-3", "property": "band gap and magnetic moments under pressure", "method": {"name": "r²SCAN+U+rVV10 (U = 1.7 eV on Mn), from cells of slightly less and more volume with the shape and atoms relaxed, at 0 K", "program": "dft", "known_error": "In our tests of r²SCAN on nine mostly stiff crystals without moments, the gap's dE/d ln V was on average 1.0 eV from the measured one and its dE/dP 7 meV per GPa, though a soft crystal's error per GPa can be many times that, and those tests say nothing of a magnet's slopes."}, "notes": ["Its molecules, chains or layers are only weakly bound to one another, so the modulus, and any slope per GPa, is rough.", "The remaining notes are on the crystal's structure and ground state.", "In our tests on oxides, the gap in r²SCAN with a U missed measured ones by 0.5 eV on average, and was about as often too wide as too narrow.", "r²SCAN+U+rVV10 can choose the wrong magnetic order, or give one to a crystal that really has none."], "caution": "The crystal's structure or ground state is in some doubt; see the notes after the results.", "values": {"gap_slope_with_pressure_meV_per_GPa": 13.5, "gap_slope_with_log_volume_eV": -1.13, "least_direct_gap_slope_with_log_volume_eV": -1.18, "log_moment_slope_with_log_volume": 0.24, "hydrostatic_bulk_modulus_GPa": 83.9}, "structure": {"cell": {"a": 7.527, "c": 20.405}, "sites": [["Zn", "6c", 0, 0, 0.1015], ["Mn", "18f", 0.0514, 0.2435, 0.666], ["O", "6c", 0, 0, 0.2871], ["O", "18f", 0.0445, 0.2389, 0.3812], ["O", "18f", 0.0544, 0.2595, 0.9488], ["O", "18f", 0.0647, 0.2493, 0.1649], ["H", "18f", 0.0221, 0.7121, 0.5215], ["H", "18f", 0.0032, 0.7739, 0.7925]], "relaxed_in": "r²SCAN+U+rVV10 (U = 1.7 eV on Mn)", "starting_structure": "a measured one from the Crystallography Open Database"}, "ground_state": {"method": "r²SCAN+U+rVV10", "program": "dft", "energy_above_hull_meV_per_atom": 0, "band_gap_eV": 2.31, "magnetic_order": "ferromagnetic", "kind_of_order_is_decided_in_this_method": false}, "notes_on_the_results": {"notes": ["With 2% less and more volume (steps of 0.02 in ln V), and the shape and atoms relaxed, in the same magnetic order, the pressure changes by +1.80 and −1.56 GPa, which is a bulk modulus of 83.9 GPa. Each 1% of volume changes a by 0.16% and c by 0.68%.", "The r²SCAN+U+rVV10 gap changes by +22 meV when squeezed and by −23 meV when stretched, so dE/d ln V is −1.13 eV and dE/dP is 13.5 meV per GPa.", "The least direct gap changes by +23 meV when squeezed and by −24 meV when stretched, so its dE/d ln V is −1.18 eV and its dE/dP is 14.1 meV per GPa.", "The integral of the spin density's size, which is 0.49 μB per atom, changes by −0.48% when squeezed and by +0.49% when stretched, so d ln m/d ln V is 0.24. The net moment doesn't change.", "The remaining notes are on the crystal's structure and ground state.", "The magnetic order is undecided, since the lowest states are too close to rank with confidence.", "The gap depends on the order: in r²SCAN+U+rVV10 and on the same k-points, another state, with opposed spins and no net moment, has a gap that is 0.07 eV wider."]}, "run_times": {"this_property": ["r²SCAN+U+rVV10 relaxation in a fixed cell, 5 runs (40 atoms, 5×5×5 k-mesh, spin-polarised): from 24 s (1 step) to 80 s (7 steps) on 16 vCPUs (AMD EPYC), summing to 4.0 min.", "r²SCAN+U+rVV10 single point with band energies, 3 runs (40 atoms, 5×5×5 k-mesh, bands at 20 k-points, spin-polarised): 22 to 23 s each on 16 vCPUs (AMD EPYC), summing to 68 s.", "Together these used 83 vCPU-minutes."]}}